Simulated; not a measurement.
{"formula": "NiPd4Ag2", "space_group": "Cmmm", "property": "electric field gradients and quadrupole couplings", "method": {"name": "r²SCAN", "program": "our DFT code", "known_error": "In our tests on 74 crystals, none a known magnet or with a U, 83 quadrupole couplings lay typically 10% from the measured ones, but small ones can be far off, and in four salts with nearly degenerate d orbitals Fe's Mössbauer splittings were mostly 1.6 to 3 times too large."}, "notes": ["The gradients are for atoms at rest. Vzz is the tensor's principal value of largest size. A coupling is the size of eQVzz/h, for the isotope's tabulated quadrupole moment Q (Stone, IAEA, INDC(NDS)-0833, 2021). A site's number counts its element's sites in the structure's order.", "The gradient at Ni is less sure than the known error says. In our repeats of gradients over 0.3 × 10²¹ V/m² that passed our other checks, our DFT code's and VASP's sizes differed by over a quarter at 17 of 48 sites of Ni and 12 of 44 of Ir, against 4% of all others.", "The gradients are those of the magnetic state, whose order, uneven filling of the orbitals or slight distortion can give a site a gradient or an asymmetry that the structure's symmetry forbids. Where it makes a site's atoms differ, the largest is given. An NQR line leaves out the hyperfine field of that order, which would split it.", "The remaining notes are on the crystal's structure and ground state.", "r²SCAN can give a metal moments that are too large, or that the real one lacks, and can choose the wrong order."], "caution": "Some of these results are doubtful; see the notes after them.", "values": {"sites": {"Ni": {"Vzz_1e21_V_per_m2": 3.3, "asymmetry": 0.0, "Vzz_axis": "along b", "isotope": "61Ni", "quadrupole_coupling_size_MHz": 12.9, "highest_NQR_line_MHz": 6.46}, "Pd1": {"Vzz_1e21_V_per_m2": -0.59, "asymmetry": 0.01, "isotope": "105Pd", "quadrupole_coupling_size_MHz": 9.46, "highest_NQR_line_MHz": 2.84}, "Pd2": {"Vzz_1e21_V_per_m2": 0.17, "asymmetry": 0.36, "isotope": "105Pd", "quadrupole_coupling_size_MHz": 2.69, "highest_NQR_line_MHz": 0.786}, "Ag": {"Vzz_1e21_V_per_m2": 1.01, "asymmetry": 0.7}}}, "structure": {"cell": {"a": 2.78, "b": 27.692, "c": 2.768}, "sites": [["Ni", "2a", 0, 0, 0], ["Pd", "4i", 0, 0.1317, 0], ["Pd", "4j", 0, 0.44, 0.5], ["Ag", "4j", 0, 0.2943, 0.5]], "relaxed_in": "r²SCAN", "starting_structure": "a calculated one from the Alexandria database"}, "ground_state": {"method": "r²SCAN", "program": "our DFT code", "energy_above_hull_meV_per_atom": 44, "magnetic_order": "ferromagnetic", "kind_of_order_is_decided_in_this_method": false}, "notes_on_the_results": {"notes": ["By Löwdin's projections, Ni's d orbitals hold 8.67 electrons, and dxy + dx²−y² − (dxz + dyz)/2 − dz² is +0.13, with z along the axis of Vzz. These counts move charge from anions to cations, so they compare only between sites with like neighbours, and to about 0.03 electron. A positive imbalance makes Vzz more positive, but uneven p orbitals, which aren't counted, often outweigh it.", "The gradient at Pd1 and Pd2 is what is left of large parts that cancel. In our repeats of gradients over 0.3 × 10²¹ V/m² that passed our other checks, our DFT code's and VASP's sizes differed by over a quarter at 3 of 36 sites of Pd and 12 of 55 of Pt.", "At Pd1, Pd2 and Ag, a coarser mesh of k-points may change the gradient by up to a quarter, or by 0.04 × 10²¹ V/m² where it is small.", "The remaining notes are on the crystal's structure and ground state.", "The magnetic order is undecided, since the lowest states are too close to rank with confidence."]}, "run_times": {"this_property": ["Our DFT code, r²SCAN single point with electric field gradients, 2 runs (7 atoms, spin-polarised): 91 s (1,824 k-points) and 2.6 min (3,696 k-points) on 16 vCPUs (AMD EPYC).", "Our DFT code, r²SCAN single point (7 atoms, 1,152 k-points, spin-polarised): 74 s on 16 vCPUs (AMD EPYC).", "Together these used 86 vCPU-minutes."]}}